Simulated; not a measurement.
{"formula": "LaSiBO5", "space_group": "P3_1", "property": "point defect", "of": {"defect": "N on O's site", "site": ["O", "3a", 0.3324, 0.1414, 0.3137]}, "method": {"name": "r²SCAN supercell at one k-point, searched from several starting structures in PBEsol, relaxed in VASP, given its energies by single points in our DFT code, corrected for its size, and set against HSE06's band edges", "program": "VASP 6.6.1 for the supercells' structures, with our DFT code for their energies, our DFT code for the band edges and the permittivity, and pydefect 0.10.1 for the correction", "known_error": "Twenty-four acceptors' levels were 0.26 eV from measured ones on average, and mostly too deep; formation energies were 0.5 eV off for Schottky and Frenkel pairs, nearly all in halides, and a like calculation of neutral oxygen vacancies was 0.8 eV off. All those tests but the oxygen vacancies' had VASP's energies for the supercells, and not our DFT code's. The cells weren't relaxed again in our DFT code, which would usually change the energies only slightly. A capture's relaxation and emission peak are more sensitive to that."}, "notes": ["Charges from +1 to −1 were calculated, in a supercell of 72 atoms whose images lie 9.6 Å apart. There, at one mean-value k-point, away from Γ, VASP relaxed eleven defect structures with PBEsol, and then, with r²SCAN, the best at each charge that the defect held. A relaxation stops, often at its first step in the second functional, once it is predicted to gain under 4 meV more in the first or 8 meV in the second, and that gain is counted. One that runs out of steps may have up to 50 meV left. The size correction (after Kumagai and Oba) uses a static permittivity of 10.4 to 11.8 by axis. Of three sites it is on the one that is lowest at a charge of −1, by 0.58 and 0.82 eV in PBEsol. Its other charges were started only there, and on another site its levels may differ. Of the five sites that O has, only three were calculated.", "The remaining notes are on the crystal's structure and ground state.", "The gap in r²SCAN is typically 20 to 30% too narrow, by our tests."], "caution": "Some of these results are doubtful; see the notes after them.", "structure": {"cell": {"a": 6.89, "c": 6.738}, "sites": [["La", "3a", -0.0008, 0.4093, 0], ["Si", "3a", -0.002, 0.4135, 0.5016], ["B", "3a", 0.1011, 0.1133, 0.3123], ["O", "3a", -0.0513, 0.9476, 0.4518], ["O", "3a", 0.1348, 0.6068, 0.6611], ["O", "3a", 0.1532, 0.3465, 0.361], ["O", "3a", 0.3324, 0.1414, 0.3137], ["O", "3a", 0.5458, 0.3987, 0.6716]], "relaxed_in": "r²SCAN", "starting_structure": "a measured one from the Crystallography Open Database"}, "values": {"host_band_gap_eV": 7.18, "stable_charges": [1, 0, -1], "transition_levels": [{"charges": "+1/0", "above_valence_band_eV": null, "below_conduction_band_eV": null}, {"charges": "0/-1", "above_valence_band_eV": 1.97, "below_conduction_band_eV": 5.21}], "formation_energy_with_fermi_level_at_valence_band_top_eV": {"+1": null, "0": 2.85, "-1": 4.82}, "formation_energy_with_fermi_level_in_mid_gap_eV": 1.23, "growth_for_these_energies": {"favours_the_defect": "most", "chemical_potentials_from_elements_at_0_K_eV": {"N": -1.03, "O": -3.38}, "in_equilibrium_with": ["N₂ gas at 1000 K and 1 bar", "solid BN from the Materials Project", "solid La₂Si₂O₇ from the Materials Project"]}, "unpaired_electrons": {"+1": null, "0": 1, "-1": 0}, "capture_of_a_carrier": {"charge_before": 0, "captures": "electron", "zero_phonon_line_eV": 5.21, "relaxation_energy_eV": 1.2, "mean_phonon_energy_meV": 84, "huang_rhys_factor": 14.2, "classical_barrier_to_nonradiative_capture_eV": 3.37, "emission_peak_if_radiative_eV": 4.01, "emission_width_at_300_K_eV": 0.78}}, "ground_state": {"method": "r²SCAN", "program": "our DFT code", "energy_above_hull_meV_per_atom": 0, "magnetic_order": "none"}, "notes_on_the_results": {"notes": ["Aligned by the mean electrostatic potential, HSE06's valence-band top lies 0.86 eV below r²SCAN's, and its conduction-band bottom 1.05 eV above r²SCAN's, whose gap is 5.28 eV with the supercell's settings. Unless it is said below, a deep level stays put while those edges move, so its depth changes by that edge's shift.", "The formation energies and levels are from single points in our DFT code with r²SCAN, at the same k-point, on the structures that VASP relaxed: the perfect cell's and the defect's at charges of +1, 0 and −1. The elements' energies are our DFT code's too, as the chemical potentials are. The structures, the spins, the orbitals that decide which states count and the relaxation that follows a capture are VASP's. So are r²SCAN's own gap and band edges above, and the energy by which the perfect crystal traps a carrier, which therefore compares only roughly with the energies here.", "At a charge of −1, it has 1 B at 1.49 Å and 1 Si at 1.68 Å, where O had 1 B at 1.51 Å and 1 Si at 1.66 Å. At a charge of 0, with one unpaired electron and 65% of the atoms' spin on one N, it has 1 B at 1.53 Å and 1 Si at 1.72 Å, where O had 1 B at 1.51 Å and 1 Si at 1.66 Å. At a charge of +1, it has 1 B at 1.62 Å, 1 O at 1.69 Å and 1 Si at 1.72 Å, where O had 1 B at 1.51 Å and 1 Si at 1.66 Å, and one O atom has moved 0.8 Å towards the defect's site.", "At a charge of 0 the defect can capture an electron from the conduction-band bottom, which frees 5.21 eV. The atoms then move, by 2.6 amu^½ Å in mass-weighted distance, and give 1.20 eV to phonons, so the emission peaks at 4.01 eV. Of that relaxation, 0.45 eV is the correction for the cell's size, mostly for the ions' polarisation beyond it. The motion and its forces are only those within the cell. By the forces that set off that motion, the phonons' mean energy is 84 meV, and so the Huang–Rhys factor is 14. That makes the band 0.75 eV wide at half its height in the cold, and 0.78 eV at 300 K. The two states' parabolas cross 3.4 eV up, which is the classical barrier to capture without light. Any error in HSE06's gap passes into these energies. Stiff modes rule the phonons' mean energy, so the Huang–Rhys factor is a lower bound. In our tests in GaN, this method's emission peaks were 0.15 to 0.9 eV too low.", "Much of the conduction-band bottom lies on La, whose 4f levels r²SCAN misplaces, so the defect's levels are less sure than usual.", "N₂ and O₂ are taken as no richer than at 1000 K and 1 bar, and all else is at 0 K. With the Fermi level less than 2.36 eV below the conduction-band bottom its energy is below zero, so it would form until it had pushed the Fermi level back.", "The level (+1/0) lies inside r²SCAN's own valence band, and would leave the gap if it moved with that edge to HSE06's. By this method, the last hole at a charge of +1 is bound hardly more deeply, if at all, than one that traps itself in the perfect crystal, which gains 0.99 eV with its self-interaction avoided. So it may belong or pass to the host, and that charge may not be stable. Only the nearest neighbours are listed, so longer bonds may be left out. HSE06 often makes so wide a gap too narrow, by a few tenths of an eV or, in the widest, by over 2 eV, so levels may lie further from one edge or both than is given, and one just inside the true gap may be missed. The edges' error also passes into the formation energies of charged states, and of those with a shallow or localised carrier.", "With two or more holes, this defect may have a lower structure than the search found, since the atoms around it can then bond or move in more ways than were tried. So the values that this is likeliest to change aren't given, and the others are for the structures that were found.", "The remaining notes are on the crystal's structure and ground state.", "The crystal's relaxation moved far from the starting structure."]}, "run_times": {"this_property": ["Our DFT code, r²SCAN single point (24 atoms, 4×4×4 k-mesh): 14 s on 4 vCPUs (AMD EPYC).", "Our DFT code, HSE06 single point with band energies (24 atoms, 18 k-points, bands at 6 k-points): 1.7 min on 16 vCPUs (AMD EPYC).", "Our DFT code, r²SCAN single point with band energies (24 atoms, 81 k-points, bands at 4 k-points): 20 s on 4 vCPUs (AMD EPYC).", "Our DFT code, r²SCAN DFPT Γ-point phonons, permittivity and Born charges with their ground state (24 atoms, 4×4×4 k-mesh, further k-points of its own for the field's response): 64 s on 16 vCPUs (AMD EPYC).", "pydefect, finite-size charge corrections, 12 runs: 2 to 3 s each on 4 vCPUs, summing to 29 s.", "Our DFT code, r²SCAN single point, 4 runs (72 atoms, 1 k-point): from 16 s to 28 s (spin-polarised) on 4 vCPUs (Intel Xeon), summing to 81 s.", "Its runs, timed or not, include those on the perfect crystal, and any on an element, but not those behind its hull of competing phases."]}}